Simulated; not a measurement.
{"formula": "Ti3InC2", "space_group": "P6_3/mmc", "property": "orbital make-up of the electronic states", "method": {"name": "r²SCAN, with Löwdin's projections of the states", "program": "our DFT code", "known_error": "In our tests on 61 crystals, our DFT code and VASP agreed within 0.05 eV on a centre and 1 point on a share nine times in ten, but another choice of orbitals often changes a share by 10 to 60% of itself, and typically moves a centre by 0.1 eV, or by 0.3 for an early metal's d and 0.7 for a metal's p."}, "notes": ["Our DFT code projects the states on free atoms' orbitals, made orthogonal by Löwdin's method, and our own script averages over energy, so counts and shares are approximate.", "A shell's centre is the mean energy of the middle 80% of its filled states, over all its element's atoms, and its marks are the means around their 10% and 90% points. Its count includes its share of the bonds, so a formally empty shell has one too.", "Energies are from the Fermi level, and states are counted down to −17 eV. A shell may have gaps between its marks, so its centre is a mean and needn't be a level. Weight in a distant band can pull a mark far out, and the centre too.", "Densities of states are of both spins, and are converged to about 5%, except beside narrow peaks and in dips. Those at the Fermi level are averaged over about 0.1 eV, so beside a steep edge they take in its tail.", "The rest of the states lies in shells that aren't named, such as most elements' outer s, or in no orbital, as between the atoms. Most metals' empty p shells aren't projected on, so their neighbours' counts and shares take in part of that weight.", "These states are calculated without spin–orbit coupling, which would split In 5p."], "values": {"filled_shells": {"Ti 3d": {"electrons_per_atom": 2.8, "centre_eV": -2.59, "lower_mark_eV": null, "upper_mark_eV": -0.5}, "In 5s": {"electrons_per_atom": 1.2, "centre_eV": -5.44, "lower_mark_eV": -8.6, "upper_mark_eV": -1.9}, "In 5p": {"electrons_per_atom": 2.3, "centre_eV": -2.84, "lower_mark_eV": null, "upper_mark_eV": -0.8}, "C 2p": {"electrons_per_atom": 3.4, "centre_eV": -3.35, "lower_mark_eV": -4.9, "upper_mark_eV": -2.2}}, "states_at_the_fermi_level_per_eV_per_atom": 0.27, "mean_states_per_eV_per_atom_in_ranges_from_the_fermi_level": {"−1.5 to 0 eV": 0.45, "−0.3 to 0 eV": 0.33, "0 to 0.3 eV": 0.25, "0 to 1.5 eV": 0.42}, "shares_at_the_fermi_level_percent": {"Ti 3d": 82, "In 5p": 9, "C 2p": 4, "In 5s": 2, "the rest": 4}, "states_at_the_fermi_level_per_eV_per_atom_of_its_element": {"Ti 3d": 0.45, "In 5s": 0.033, "In 5p": 0.15, "C 2p": 0.032}}, "structure": {"cell": {"a": 3.118, "c": 19.08}, "sites": [["Ti", "2a", 0, 0, 0], ["Ti", "4f", "1/3", "2/3", 0.122], ["In", "2b", 0, 0, 0.25], ["C", "4f", "1/3", "2/3", 0.5677]], "relaxed_in": "r²SCAN", "starting_structure": "a calculated one, made by putting other elements into a structure from the Materials Project or the Crystallography Open Database and relaxing it with the learned potential PET-OMat"}, "ground_state": {"method": "r²SCAN", "program": "our DFT code", "energy_above_hull_meV_per_atom": 0, "magnetic_order": "none"}, "notes_on_the_results": {"notes": ["Part of Ti 3d lies far down, among the s bands, which pull its lower mark down to −7.1 eV, so that isn't given as a value.", "Part of In 5p lies far down, among the s bands, which pull its lower mark down to −7.2 eV, so that isn't given as a value.", "Within 1.5 eV of the Fermi level the density of states, per eV and atom and averaged over about 0.1 eV, is highest (0.82) at the upper end of that range. Within 1.5 eV of the Fermi level it is lowest (0.24) at +0.20 eV."]}, "run_times": {"this_property": ["Our DFT code, r²SCAN single point with density of states (12 atoms, 507 k-points, 2,304-point k-mesh for the density of states): 14 s on 16 vCPUs (AMD EPYC)."]}}